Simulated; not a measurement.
{"formula": "K2NaBrF2", "space_group": "P4/mmm", "property": "Bader charges", "method": {"name": "r²SCAN, with Bader's analysis of the density", "program": "our DFT code", "known_error": "In our tests on over 100 crystals, our DFT code's and VASP's mean charges of an element differed by 0.01 e in the median, and by about 0.3 e at most, in perchlorates, where our DFT code's match a calculation with all the electrons."}, "notes": ["A Bader charge is not an oxidation state: in a salt it's usually smaller, and in an alloy it also counts how the atoms share the space.", "Our own script averages the atoms' charges, and gives any maximum of the density on a bond between two like atoms of a non-metal or metalloid to those atoms.", "The remaining notes are on the crystal's structure and ground state.", "The gap of a halide in r²SCAN is typically 25 to 35% too narrow, by our tests."], "structure": {"cell": {"a": 4.336, "c": 6.77}, "sites": [["K", "2g", 0, 0, 0.2381], ["Na", "1c", 0.5, 0.5, 0], ["Br", "1d", 0.5, 0.5, 0.5], ["F", "2f", 0, 0.5, 0]], "relaxed_in": "r²SCAN", "starting_structure": "a calculated one from the Alexandria database"}, "values": {"mean_charges_e": {"K": 0.86, "Na": 0.89, "Br": -0.85, "F": -0.88}, "mean_basin_volumes_Å3": {"K": 20.1, "Na": 8.4, "Br": 45.5, "F": 16.6}}, "ground_state": {"method": "r²SCAN", "program": "our DFT code", "energy_above_hull_meV_per_atom": 33, "magnetic_order": "none"}, "run_times": {"this_property": ["Our DFT code, r²SCAN single point with Bader charges (6 atoms, 294 k-points): 9 s on 4 vCPUs (Intel Xeon)."]}}